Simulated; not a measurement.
{"formula": "CaLaFeTaO6", "space_group": "Pc", "property": "refractive index and optical absorption", "method": {"name": "r²SCAN+U by independent particles, moved to HSE06's gap, without excitons, local fields, phonons or spin–orbit coupling", "program": "dft", "known_error": "We have no test on magnets, and in our tests on 54 other crystals with direct gaps over 1.2 eV, it missed the refractive index measured below the gap by 3% on average."}, "notes": ["In a magnet one shift for all transitions is crude, and those within an ion's own shell, which colour many such crystals, are missing. r²SCAN+U misplaces the f levels of La, so the transitions from or to them are unreliable.", "Spin–orbit coupling, which is left out, narrows the band gap by an estimated 0.05 eV, and may move the onsets by as much.", "The onsets share the error of HSE06's gap. In our tests on 44 magnetic insulators of 3d metals, HSE06 missed the measured gap, mostly an edge of absorption, by 0.7 eV on average, and was usually too wide.", "The remaining notes are on the crystal's structure and ground state.", "In our tests on oxides, the gap in r²SCAN with a U missed measured ones by 0.5 eV on average, and was about as often too wide as too narrow.", "r²SCAN+U can choose the wrong magnetic order, or give one to a crystal that really has none."], "caution": "The crystal's structure or ground state is in some doubt; see the notes after the results.", "structure": {"cell": {"a": 5.588, "b": 5.774, "c": 9.545, "beta": 125.11}, "sites": [["Ca", "2a", 0, 0.1927, 0], ["La", "2a", 0.469, 0.3012, 0.4962], ["Fe", "2a", 0.2345, 0.2504, 0.7487], ["Ta", "2a", 0.7323, 0.2462, 0.2466], ["O", "2a", 0.0659, 0.0559, 0.2953], ["O", "2a", 0.3962, 0.4349, 0.1995], ["O", "2a", 0.4934, 0.0354, 0.6987], ["O", "2a", 0.5884, 0.2763, 0.0026], ["O", "2a", 0.8873, 0.2175, 0.4938], ["O", "2a", 0.9688, 0.4657, 0.7997]], "relaxed_in": "r²SCAN+U (U = 2.5 eV on Fe)", "starting_structure": "a calculated one from the Materials Project"}, "values": {"refractive_index_at_long_wavelengths": 2.11, "electronic_permittivity": 4.47, "refractive_index_at_589_nm": 2.18, "refractive_index_at_589_nm_by_polarisation": {"at 23° from c": 2.15, "at 12° from a": 2.19, "along b": 2.19}, "birefringence_at_long_wavelengths": 0.033, "birefringence_at_589_nm": 0.044, "abbe_number": 24, "onset_of_direct_absorption_at_1_per_μm_eV": 3.2, "onset_above_band_gap_eV": 0.14, "onset_of_direct_absorption_at_10_per_μm_eV": 4.85, "direct_absorption_at_589_nm_per_μm": 0, "efficiency_of_an_ideal_solar_cell_0.5_μm_thick_by_direct_absorption_percent": 2.5}, "ground_state": {"method": "r²SCAN+U", "program": "dft", "energy_above_hull_meV_per_atom": 0, "magnetic_order": "antiferromagnetic"}, "notes_on_the_results": {"notes": ["Every transition is moved up by 0.60 eV, which makes the least direct gap 3.18 eV, as in HSE06. The band gap in HSE06 is 3.06 eV, and without phonons nothing is absorbed between the two.", "The transition across r²SCAN+U's least direct gap is forbidden or nearly so: its Kane energy 2|p|²/m is under 0.01 eV. The first transition at that point whose mean Kane energy is 1 eV or more lies 2.59 eV higher.", "Some polarisation reaches 1 per μm at 3.19 eV, and at 3.55 eV all of them do, a spread of 0.36 eV. The first polarisation lies along b and the last perpendicular to the ab plane, 90° apart. In between, the strongest absorption falls back to 1.5 per μm, at 3.47 eV.", "Up to 10 eV, the mean ε₂, smoothed, has peaks of 0.63 at 3.7 eV, 1.6 at 5.1 eV and 5.7 at 6.5 eV.", "Sunlight (AM1.5G) offers 1.6 mA/cm² above the band gap of 3.06 eV, of which a film 500 nm thick on a mirror, with no reflection at its front, absorbs 1.0 by direct transitions. With only the radiative loss of a perfect absorber with that gap, a film's efficiency would be 2.5%.", "The remaining notes are on the crystal's structure and ground state.", "The lowest calculated mixture of competing phases rests on the fitted energy of Fe, with which that metal's compounds are usually off by 0.1 eV for each of its atoms, and seldom by over 0.3. Alloys and other metal-rich compounds of Fe are left out in r²SCAN+U, and one of them might lower the mixture."]}, "run_times": {"this_property": ["HSE06 single point with band energies (40 atoms, 18 k-points, bands at 7 k-points, spin-polarised): 2.7 min on 32 vCPUs (AMD EPYC).", "r²SCAN+U single point with independent-particle optics, 2 runs (40 atoms, 80 k-points, spin-polarised): 2.8 min (1 k-point for the optics, 169 empty bands) and 1.7 h (220 empty bands) on 16 vCPUs (AMD EPYC).", "Together these used 29 vCPU-hours."]}}